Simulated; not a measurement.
{"formula": "Y4Te3Se", "space_group": "Cmmm", "property": "relaxed structure and formation energy", "method": {"name": "r²SCAN+rVV10", "program": "dft"}, "notes": ["A learned potential took the relaxation's first steps, and DFT finished it. No distortion of lower symmetry was looked for, except any that an order of spins or orbitals brings, so the crystal may be unstable against one.", "The values with spin–orbit coupling rest on a further run, with no atom moved. All the others leave it out.", "The hull is built from a list of measured and predicted phases of these elements, in the same method. Most of those were relaxed by a learned potential and then loosely by DFT, which in a few left the potential's cell as it was.", "In our tests the cohesive energies of 22 transition metals missed by 0.4 eV per atom on average, and a compound carries its elements' errors in proportion.", "The states at the Fermi level are averaged over about 0.1 eV.", "A label such as Y1 counts that element's sites, in the structure's order.", "The formation energy is relative to hcp Y (ferromagnetic in r²SCAN+rVV10, unlike the real metal; the moments lower that metal by about 40 meV per Y atom), trigonal Te and trigonal Se.", "Our list of phases has no other structure of this formula, so none was compared."], "values": {"formation_energy_eV_per_atom": -1.669, "energy_above_hull_meV_per_atom": 45, "cohesive_energy_eV_per_atom": 5.12, "band_gap_eV": 0.0, "states_at_fermi_level_per_eV_per_atom": 0.41, "unenhanced_sommerfeld_coefficient_mJ_per_K2_per_mol_of_atoms": 0.98, "density_g_per_cm3": 6.12, "volume_Å3_per_atom": 27.72, "magnetic_order": "none", "formation_energy_with_spin_orbit_eV_per_atom": -1.661, "band_gap_with_spin_orbit_eV": 0.0, "states_at_fermi_level_with_spin_orbit_per_eV_per_atom": 0.41, "dimensions_of_bonding": 3, "is_polar": false, "nearest_neighbours_Å": {"Y–Se": 2.82, "Y–Te": 3.03}, "neighbours": {"Y1": "2 Se at 2.86 Å and 4 Te (2 at 3.04 and 2 at 3.21 Å) [YSe₂Te₄ octahedron, angles 83 to 97°]", "Y2": "1 Se at 2.82 Å and 5 Te (4 at 3.03 and 1 at 3.24 Å) [YSeTe₅ octahedron, angles 86 to 94°]", "Te1": "6 Y (4 at 3.21 and 2 at 3.24 Å)", "Te2": "6 Y (4 at 3.03 and 2 at 3.04 Å)", "Se": "6 Y (2 at 2.82 and 4 at 2.86 Å)"}, "shortest_distances_of_other_pairs_Å": {"Y–Y": 3.8}, "lowest_mixture_of_other_formulas": [{"formula": "YTe", "space_group": "P6_3/mmc", "share_of_atoms": 0.5, "formation_energy_eV_per_atom": -1.578, "structure_is_by_analogy": true}, {"formula": "Y2TeSe", "space_group": "P6_3/mmc", "share_of_atoms": 0.5, "formation_energy_eV_per_atom": -1.85, "structure_is_by_analogy": true}], "energy_above_that_mixture_meV_per_atom": 45}, "structure": {"cell": {"a": 8.592, "b": 12.114, "c": 4.261}, "sites": [["Y", "4g", 0.2212, 0, 0], ["Y", "4j", 0, 0.2325, 0.5], ["Te", "2c", 0.5, 0, 0.5], ["Te", "4e", 0.25, 0.25, 0], ["Se", "2d", 0, 0, 0.5]], "relaxed_in": "r²SCAN+rVV10", "before_relaxation": {"source": "a calculated one from the Alexandria database", "space_group": "Cmmm", "cell": {"a": 8.65, "b": 12.198, "c": 4.278}, "sites": [["Y", "4g", 0.222, 0, 0], ["Y", "4j", 0, 0.2327, 0.5], ["Te", "2c", 0.5, 0, 0.5], ["Te", "4e", 0.25, 0.25, 0], ["Se", "2d", 0, 0, 0.5]]}}, "notes_on_the_results": {"notes": ["Through its 4 Te and 2 Se, Y1 shares edges with 12 Y, and corners with 6 Y (Y–Se/Te–Y 180°). Through its 5 Te and 1 Se, Y2 shares edges with 12 Y, and corners with 6 Y (Y–Se/Te–Y 180°).", "The YTe in the mixture lies 35 meV per atom below a measured form, which is in space group Fm-3m (COD 9008769).", "No lower state came from starting with parallel spins."], "on_the_method": {"known_error": "On compounds with a large volume per atom in our tests, it missed measured formation enthalpies by 0.06 eV per atom and volumes by 1.7% on average. Its competing phases and elements may have used any of our builds. Put on one zero, their energies agreed within 0.13 meV per atom in nine of ten, but about one magnetic run in fifty ended in another state."}}, "run_times": {"relaxation_and_ground_state": ["The learned potential PET-MAD, first guess at the structure, which DFT may not use (8 atoms): 9 s on 4 vCPUs (Intel Xeon).", "r²SCAN+rVV10 single point, 5 runs (8 atoms): from 12 s (128 k-points, light settings) to 18 s (384 k-points) on 4 vCPUs (AMD EPYC), summing to 77 s.", "r²SCAN+rVV10 relaxation, 2 runs (8 atoms, 4 steps): 9 s (180 k-points) and 16 s (384 k-points) on 16 vCPUs (AMD EPYC).", "r²SCAN+rVV10 single point with band energies (8 atoms, 224 k-points, bands at 168 k-points): 9 s on 16 vCPUs (AMD EPYC).", "r²SCAN+rVV10 single point with density of states (8 atoms, 105 k-points, 840-point k-mesh for the density of states): 11 s on 16 vCPUs (AMD EPYC).", "r²SCAN+rVV10+SOC single point with density of states (8 atoms, 105 k-points, 840-point k-mesh for the density of states): 25 s on 16 vCPUs (AMD EPYC).", "Together these used 24 vCPU-minutes."]}}